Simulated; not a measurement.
{"formula": "MgNiIn", "space_group": "Pnma", "property": "electric field gradients and quadrupole couplings", "method": {"name": "r²SCAN", "program": "our DFT code", "known_error": "In our tests on 74 crystals, 83 quadrupole couplings of various elements lay typically 10% from the measured ones, and within 25% four times in five, though small ones can be far off."}, "notes": ["The gradients are for atoms at rest. Vzz is the tensor's principal value of largest size. A coupling is the size of eQVzz/h, for the isotope's tabulated quadrupole moment Q (Stone, IAEA, INDC(NDS)-0833, 2021).", "Spin–orbit coupling is left out, which can move the gradients at and beside In. In our tests it moved some heavy elements' by next to nothing, and Bi's in Bi₂Se₃ by over half.", "The gradient at Ni is less sure than the known error says. In our repeats of gradients over 0.3 × 10²¹ V/m² that passed our other checks, our DFT code's and VASP's sizes differed by over a quarter at 17 of 48 sites of Ni and 12 of 44 of Ir, against 4% of all others."], "caution": "Some of these results are doubtful; see the notes after them.", "values": {"sites": {"Mg": {"Vzz_1e21_V_per_m2": 2.47, "asymmetry": 0.69, "isotope": "25Mg", "quadrupole_coupling_size_MHz": 11.9, "highest_NQR_line_MHz": 3.32}, "Ni": {"Vzz_1e21_V_per_m2": 2.04, "asymmetry": 0.55, "isotope": "61Ni", "quadrupole_coupling_size_MHz": 7.98, "highest_NQR_line_MHz": 4.19}, "In": {"Vzz_1e21_V_per_m2": 19.4, "asymmetry": 0.76, "Vzz_axis": "at 80° to its shortest bond (to Ni)", "isotope": "115In", "quadrupole_coupling_size_MHz": 362, "highest_NQR_line_MHz": 57.3}}}, "structure": {"cell": {"a": 8.451, "b": 4.336, "c": 6.156}, "sites": [["Mg", "4c", 0.1191, 0.25, 0.2269], ["Ni", "4c", 0.3926, 0.25, 0.9861], ["In", "4c", 0.152, 0.25, 0.7249]], "relaxed_in": "r²SCAN", "starting_structure": "a calculated one from the Open Quantum Materials Database"}, "ground_state": {"method": "r²SCAN", "program": "our DFT code", "energy_above_hull_meV_per_atom": 31, "magnetic_order": "none"}, "notes_on_the_results": {"notes": ["By Löwdin's projections, In's p orbital along the axis of Vzz holds 0.81 electrons, and the two across it 1.02 each on average. These counts move charge from anions to cations, so they compare only between sites with like neighbours, and to about 0.03 electron. In our tests such counts followed large changes of a gradient, but not always those of about 10%.", "At Mg and Ni, a coarser mesh of k-points may change the gradient by up to a quarter, or by 0.04 × 10²¹ V/m² where it is small.", "The remaining notes are on the crystal's structure and ground state.", "The crystal lies 31 meV per atom above another structure of this formula, one from Alexandria in space group Fddd."]}, "run_times": {"this_property": ["Our DFT code, r²SCAN single point with electric field gradients (12 atoms, 864 k-points): 13 s on 16 vCPUs (AMD EPYC).", "Our DFT code, r²SCAN single point with electric field gradients (12 atoms, 384 k-points): 55 s on 4 vCPUs (Intel Xeon).", "Our DFT code, r²SCAN single point (12 atoms, 384 k-points): 78 s on 4 vCPUs (Intel Xeon).", "Together these used 12 vCPU-minutes."]}}